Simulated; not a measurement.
{"formula": "C24H18N4", "space_group": "P-1", "property": "relaxed structure and formation energy", "method": {"name": "r²SCAN+rVV10", "program": "dft", "known_error": "On molecular and organic crystals with hydrogen in our tests, none with a Hubbard U, it put 14 formation energies 0.1 eV per atom below their measured enthalpies, and made volumes 5% too small, on average. Its competing phases and elements may have used any of our builds. Put on one zero, their energies agreed within 0.13 meV per atom in nine of ten, but about one magnetic run in fifty ended in another state."}, "notes": ["The hull is built from a list of measured and predicted phases of these elements, in the same method. Most of those were relaxed by a learned potential and then loosely by DFT, which in a few left the potential's cell as it was.", "The formation energy leaves out zero-point energy, which matters with so much hydrogen.", "The cohesive energy is relative to free atoms, and not to free molecules.", "An organic compound can lie far above the hull and still keep, since its bonds change only over high barriers.", "The groups are judged by their atoms' distances, and leave out bonds to metals.", "A label such as C1 counts that element's sites, in the structure's order.", "The formation energy is relative to graphite, H₂ molecules and N₂ molecules.", "Our list of phases has no other structure of this formula, so none was compared.", "In a crystal of molecules, the gap in r²SCAN+rVV10 was typically 35 to 45% narrower than by G₀W₀ in our tests."], "structure": {"cell": {"a": 6.087, "b": 6.957, "c": 10.26, "alpha": 90.67, "beta": 91.97, "gamma": 94.43}, "sites": [["C", "2i", 0.0186, 0.2476, 0.4595], ["C", "2i", 0.0722, 0.4272, 0.2209], ["C", "2i", 0.1104, 0.7012, 0.762], ["C", "2i", 0.1394, 0.7911, 0.6417], ["C", "2i", 0.2028, 0.3727, 0.4407], ["C", "2i", 0.2297, 0.464, 0.3216], ["C", "2i", 0.284, 0.8745, 0.1041], ["C", "2i", 0.3052, 0.1694, 0.7968], ["C", "2i", 0.3355, 0.9224, 0.6217], ["C", "2i", 0.3573, 0.983, 0.2135], ["C", "2i", 0.397, 0.2763, 0.9031], ["C", "2i", 0.4307, 0.0376, 0.7359], ["H", "2i", 0.0071, 0.8225, 0.4481], ["H", "2i", 0.0934, 0.4985, 0.1282], ["H", "2i", 0.121, 0.891, 0.0606], ["H", "2i", 0.1396, 0.1918, 0.7609], ["H", "2i", 0.2328, 0.7274, 0.841], ["H", "2i", 0.2535, 0.0835, 0.2574], ["H", "2i", 0.3251, 0.4, 0.5194], ["H", "2i", 0.3064, 0.3852, 0.9497], ["H", "2i", 0.3721, 0.5642, 0.3075], ["N", "2i", 0.4014, 0.7454, 0.0464], ["N", "2i", 0.4108, 0.9334, 0.5054]], "relaxed_in": "r²SCAN+rVV10", "before_relaxation": {"source": "a measured one from the Crystallography Open Database", "space_group": "P-1", "cell": {"a": 6.125, "b": 7.326, "c": 10.456, "alpha": 93.35, "beta": 91.28, "gamma": 96}, "sites": [["C", "2i", 0.0172, 0.2459, 0.4587], ["C", "2i", 0.0681, 0.4128, 0.2295], ["C", "2i", 0.1134, 0.7126, 0.755], ["C", "2i", 0.1415, 0.7959, 0.6392], ["C", "2i", 0.1993, 0.3688, 0.4406], ["C", "2i", 0.2246, 0.453, 0.3272], ["C", "2i", 0.2861, 0.8702, 0.1056], ["C", "2i", 0.3185, 0.1749, 0.7916], ["C", "2i", 0.3381, 0.9263, 0.6196], ["C", "2i", 0.3613, 0.9788, 0.2139], ["C", "2i", 0.4109, 0.2808, 0.8972], ["C", "2i", 0.4351, 0.0431, 0.7336], ["H", "2i", 0.005, 0.815, 0.4605], ["H", "2i", 0.085, 0.472, 0.1487], ["H", "2i", 0.141, 0.884, 0.0659], ["H", "2i", 0.173, 0.195, 0.7589], ["H", "2i", 0.224, 0.742, 0.825], ["H", "2i", 0.274, 0.066, 0.2492], ["H", "2i", 0.312, 0.397, 0.5108], ["H", "2i", 0.329, 0.378, 0.9368], ["H", "2i", 0.348, 0.538, 0.3144], ["N", "2i", 0.394, 0.7407, 0.0501], ["N", "2i", 0.4093, 0.9336, 0.5048]]}}, "values": {"formation_energy_eV_per_atom": 0.067, "energy_above_hull_meV_per_atom": 236, "cohesive_energy_eV_per_atom": 5.29, "band_gap_eV": 2.42, "gap_is_direct": false, "least_direct_gap_eV": 2.43, "density_g_per_cm3": 1.39, "volume_Å3_per_atom": 9.41, "magnetic_order": "none", "covalent_groups_of_non_metals_per_formula_unit": {"C24H18N4": 1}, "dimensions_of_bonding": 0, "is_polar": false, "nearest_neighbours_Å": {"C–H": 1.08, "C–N": 1.29, "C–C": 1.39}, "neighbours": {"C1, C2, C3, C5, C6, C8 and C10": "1 H at 1.08 to 1.09 Å and 2 C at 1.39 to 1.40 Å (C–C–C 118 to 120°)", "C4 and C12": "3 C at 1.39 to 1.49 Å", "C7 and C11": "1 H at 1.09 Å, 1 N at 1.34 Å and 1 C at 1.39 Å (N–C–C 123 to 124°)", "C9": "1 N at 1.29 Å and 2 C at 1.47 and 1.49 Å", "H1, H2, H3, H4, H5, H6, H7, H8 and H9": "1 C at 1.08 to 1.09 Å", "N1": "2 C at 1.34 Å (117° apart)", "N2": "1 C at 1.29 Å and 1 N at 1.38 Å (C–N–N 114°)"}, "lowest_mixture_of_other_formulas": [{"formula": "C", "share_of_atoms": 0.489}, {"formula": "NH3", "space_group": "P2_13", "share_of_atoms": 0.348, "formation_energy_eV_per_atom": -0.365, "structure_is_from": "the Materials Project"}, {"formula": "CH4", "space_group": "I-43m", "share_of_atoms": 0.163, "formation_energy_eV_per_atom": -0.258, "structure_is_from": "the Materials Project"}], "energy_above_that_mixture_meV_per_atom": 236}, "measured": ["Measured at an unlisted temperature: a = 6.125 Å, b = 7.326 Å, c = 10.456 Å, α = 93.35°, β = 91.28° and γ = 96.00° (Gao, Acta Crystallographica C, 2005; COD 2014672). The relaxed volume is 7.0% smaller. In the measured cell, the relaxed fractional coordinates put every atom but H within 0.15 Å of its measured place, and every H within 0.30 Å. A measured place of H is often rough, above all where it was found with X-rays, which hardly see H and put it too near the atom that it is bonded to.", "Measured: volume 10.12 Å³/atom (293 K, diffraction)."], "notes_on_the_results": {"notes": ["DFT reaches this structure both by itself and after a learned potential has taken the relaxation's first steps. No distortion of lower symmetry was looked for, except any that an order of spins or orbitals brings, so the crystal may be unstable against one.", "Its volume ends 7% smaller than in the measured structure from which it began. The calculation leaves out thermal and zero-point expansion.", "The strongest bonds, judged by their lengths, form separate C₂₄H₁₈N₄ groups, and the shortest contact between those is H–H at 2.29 Å. Between atoms other than H it is C–C at 3.23 Å.", "No moments survive from a start with parallel spins.", "The band gap is indirect, from the zone-boundary point k = (0.5, 0, 0) to the zone-boundary point k = (−0.5, 0.5, 0.5). The least direct gap lies at the zone-boundary point k = (−0.5, 0.5, 0.5). Here k is in the reciprocal axes of the conventional cell."]}, "run_times": {"relaxation_and_ground_state": ["The learned potential PET-MAD, first guess at the structure, which DFT may not use (46 atoms): 38 s on 4 vCPUs (AMD EPYC).", "r²SCAN+rVV10 single point, 2 runs (46 atoms, 24 k-points, spin-polarised): 10 to 11 s each on 16 vCPUs (AMD EPYC).", "r²SCAN+rVV10 relaxation, 5 runs (46 atoms): from 8 s (24 k-points, 2 steps) to 26 s (24 k-points, 13 steps) on 16 vCPUs (AMD EPYC), summing to 76 s.", "r²SCAN+rVV10 single point with band energies, 2 runs (46 atoms, 24 k-points): 11 s (bands at 39 k-points) and 13 s (bands at 87 k-points) on 16 vCPUs (AMD EPYC).", "Together these used 35 vCPU-minutes."]}}